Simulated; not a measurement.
{"material": "amorphous SiO₂/largely crystalline HfO₂ with an oxide layer of 75% Pr and 25% Zr", "family": "dipole layers between amorphous silica and largely crystalline hafnia", "design": {"dopant": "Zr", "codopant": "Pr", "share": 75}, "added_cations_1e14_per_cm2": {"Pr": 5.44, "Zr": 1.81}, "method": "Learned potentials made this structure. NEP89 quenched the two films, and PET-MAD relaxed them, and then, with every mass set to 25 u, melted the middle of the stack at 5000 K, held it at 3200 K for 4.5 ps, cooled it to 1400 K in 9 ps and then to 100 K, and relaxed it. r²SCAN in our DFT code at 500 eV (PAW, Γ point, dipole correction) then relaxed it for up to 12 steps, towards 0.12 eV/Å. Atoms tagged 0 stayed where the potentials put them, and those tagged 2 moved as one body. The undoped stacks' and crystalline oxides' values were calculated beforehand in our DFT code, with the same PAW files. A threshold shift is the vacuum step of a blank, which is the same stack with a layer of HfO₂, less this stack's. The learned potential is poor for open 4f shells, so it melted La in place of Pr, and only the DFT relaxation tells the two apart. There Pr is trivalent, with its 4f electrons held in the core, so their levels are left out of the gap.", "check_against_measurements": "This method missed its check: for six elements, differences between mean shifts were 0.32 V off, where 0.25 was allowed and predicting no change gives 0.44. That supports a large change's direction, and not its size. The other quantities are unchecked. No measured shift was compared for Pr. No measured shift was compared for Zr.", "limits": "There is no silicon channel, gate metal or fixed charge, and the layer was put at the interface by hand. The potentials have no explicit long-range electrostatics. PET-MAD's energies favour large dipoles more than r²SCAN's do, so it probably exaggerates differences between layers. The slab's free faces can set its gap. The melt's height is fixed by an assumed volume for each oxide, which the added thickness mostly repeats.", "note": "This is one small glass. Its step scatters from glass to glass by 0.6 to 1.2 V, depending on the layer, so only the mean of many is a prediction. A state's shares are as our DFT code divides it among the atoms, and another division would give other shares.", "caution": "Some of these results are doubtful; see the notes after them.", "zero_of_the_shifts": "The blank only adds HfO₂ to HfO₂, which should shift nothing, yet its vacuum step lies 0.26 ± 0.05 V from that of the stack with no layer, for an unknown cause. So the zero of these shifts is unsure by about that much, and those from the blank were mostly more negative than the measured ones.", "threshold_shift_of_all_cells_V": {"mean": -0.411, "standard_error": 0.062, "cells": 128, "mean_from_the_stack_with_no_layer": -0.146}, "r2SCAN": {"vacuum_step_hafnia_less_silica_eV": -1.714, "slab_gap_eV": 3.145, "highest_filled_state_shares": {"Si": 0.03, "O": 0.95, "Hf": 0.01, "Pr": 0.02, "Zr": 0.0}, "lowest_empty_state_shares": {"Si": 0.0, "O": 0.36, "Hf": 0.64, "Pr": 0.0, "Zr": 0.0}, "threshold_shift_V": 0.553, "largest_force_left_eV_per_angstrom": 0.754, "dopants": {"Pr": {"effective_coordination_number": 5.06, "oxygen_bond_angstrom": 2.388, "share_of_its_oxygens_on_Si": 0.5, "share_of_its_oxygens_on_Hf": 0.57}, "Zr": {"effective_coordination_number": 5.48, "oxygen_bond_angstrom": 2.085, "share_of_its_oxygens_on_Si": 0.18, "share_of_its_oxygens_on_Hf": 0.82}}, "Si_O_Si_bridges": 40, "oxygens_on_one_Si": 16, "O_O_bonds": 0}, "structure_from_the_learned_potentials": {"cell_angstrom": [10.5, 10.5, 30.0], "elements": "Si Si O O Si O Si O Si Si O O O O O O Si O O Si O O Si O O O O O Si O O O O Si O O Si Si O O Si O Si Si O O Si Si O O O O O O Si O O O O O O O Si O O Si O Si Si O O Si O O O O O O Hf O Hf O O O Hf O O O O O O O Hf O O Hf O O O Hf O Hf Hf Hf Hf O Hf O Hf Hf O Hf O O O O O Hf O O Hf Hf O O Hf Hf O O O O O O O O O Hf Hf O O O Hf O Hf Hf Pr O O O O Zr Pr O Pr O O O Pr O O O O Pr Pr Zr O", "tags": "010100001110000111011110010011111110011000011100010101100011100111101110222111122111211111221222111121221221211221212112212121111211122211211112111111111111111111111", "positions_angstrom": [[4.026, 0.804, 6.377], [7.33, 6.781, 11.713], [7.85, 9.579, 5.531], [6.923, 7.315, 10.251], [6.425, 9.243, 6.288], [7.815, 1.216, 8.745], [9.622, 6.257, 6.206], [5.628, 2.714, 9.024], [4.167, 9.689, 12.664], [2.506, 5.724, 10.673], [9.159, 8.605, 14.667], [0.784, 2.546, 5.686], [5.471, 4.987, 5.737], [0.204, 5.222, 5.506], [9.85, 6.064, 7.825], [5.571, 5.284, 9.872], [7.073, 2.277, 9.732], [4.462, 9.464, 11.08], [6.724, 6.075, 7.798], [5.94, 6.677, 9.131], [1.618, 6.162, 9.366], [2.416, 9.432, 9.408], [8.127, 9.21, 13.636], [9.876, 7.841, 5.859], [8.093, 5.905, 5.696], [3.232, 7.172, 10.937], [2.8, 4.302, 5.625], [1.184, 4.244, 7.699], [5.962, 0.564, 14.688], [7.178, 1.464, 11.164], [4.696, 7.743, 8.948], [6.59, 2.047, 14.825], [8.633, 5.808, 11.536], [4.662, 4.073, 9.33], [3.376, 4.311, 10.344], [3.598, 0.368, 7.91], [8.024, 10.09, 8.654], [3.625, 8.511, 10.006], [6.933, 9.79, 14.551], [4.524, 2.376, 6.221], [1.084, 0.961, 5.989], [5.212, 10.276, 5.904], [9.383, 9.387, 6.101], [8.552, 0.501, 11.256], [7.666, 8.055, 12.624], [1.584, 5.273, 11.894], [1.238, 4.073, 6.087], [2.177, 0.593, 8.699], [4.113, 4.438, 7.878], [9.48, 3.602, 12.352], [6.049, 7.687, 5.89], [2.698, 10.008, 15.496], [2.629, 0.649, 5.508], [8.295, 9.742, 10.213], [9.071, 4.32, 10.957], [6.734, 9.429, 7.891], [9.28, 9.691, 7.706], [1.032, 0.646, 7.577], [7.855, 3.662, 10.095], [2.08, 1.608, 9.907], [9.916, 1.26, 10.974], [10.432, 10.447, 5.408], [4.257, 4.004, 6.32], [10.286, 4.422, 9.912], [6.309, 5.925, 12.665], [2.918, 4.232, 15.144], [4.952, 0.435, 13.423], [0.467, 5.274, 8.719], [1.707, 9.834, 14.183], [8.625, 10.469, 12.78], [0.649, 0.569, 14.169], [6.55, 6.152, 6.204], [5.428, 9.665, 23.78], [7.894, 8.246, 22.438], [2.878, 9.789, 23.894], [2.361, 9.832, 20.255], [8.03, 6.335, 20.594], [10.459, 0.697, 21.774], [9.617, 4.777, 17.103], [10.401, 9.817, 23.937], [9.73, 1.242, 23.584], [10.123, 8.985, 19.368], [0.111, 7.989, 21.831], [3.916, 3.45, 16.14], [9.497, 4.58, 23.451], [1.705, 6.729, 20.041], [0.169, 9.582, 16.741], [0.175, 4.832, 21.885], [4.99, 9.131, 18.615], [8.351, 2.483, 20.471], [2.99, 6.446, 23.821], [7.918, 4.394, 22.267], [1.797, 2.666, 18.75], [0.493, 2.905, 23.73], [8.363, 6.272, 23.912], [6.65, 9.85, 22.211], [7.597, 10.087, 20.232], [2.652, 8.394, 17.956], [5.438, 4.478, 21.878], [4.256, 4.826, 20.199], [5.458, 1.19, 21.975], [3.701, 8.116, 20.026], [4.133, 8.129, 23.332], [1.823, 2.901, 22.205], [1.195, 9.804, 18.45], [2.646, 8.156, 21.918], [1.534, 9.852, 22.287], [1.758, 3.528, 14.291], [4.185, 0.942, 23.585], [4.047, 9.284, 16.683], [0.592, 3.349, 17.265], [9.555, 7.921, 23.489], [0.303, 6.332, 23.793], [0.938, 2.698, 20.46], [2.723, 4.694, 21.977], [9.046, 3.435, 15.564], [5.71, 1.633, 24.592], [4.092, 0.844, 20.156], [4.207, 6.489, 18.824], [8.58, 2.852, 24.293], [6.859, 6.221, 22.394], [9.225, 0.875, 19.921], [7.969, 0.762, 22.863], [7.842, 4.114, 17.808], [4.252, 4.83, 23.486], [8.025, 4.337, 19.88], [5.6, 1.254, 18.925], [7.503, 8.717, 17.151], [4.726, 6.803, 21.294], [3.409, 2.906, 23.655], [2.863, 0.924, 18.368], [0.271, 1.088, 18.59], [1.314, 8.271, 14.112], [5.481, 6.658, 23.768], [2.663, 1.038, 22.063], [1.616, 6.356, 22.223], [5.11, 6.573, 14.216], [5.94, 4.48, 19.246], [5.941, 4.185, 24.272], [8.266, 0.97, 17.987], [6.829, 10.165, 18.363], [9.574, 6.115, 15.553], [9.965, 6.911, 19.689], [6.77, 2.699, 23.353], [10.101, 1.448, 16.068], [4.843, 9.399, 21.227], [2.607, 10.171, 12.82], [8.6, 6.685, 18.046], [6.385, 5.5, 15.436], [2.322, 6.231, 17.853], [5.838, 2.797, 17.146], [9.862, 4.859, 19.268], [1.169, 2.195, 11.973], [2.735, 4.478, 18.73], [3.731, 5.232, 14.081], [4.715, 7.559, 16.068], [6.347, 6.529, 17.586], [3.619, 2.762, 20.299], [2.167, 5.497, 15.994], [4.518, 8.33, 13.458], [0.414, 6.797, 17.749], [0.853, 6.114, 13.855], [7.664, 4.011, 13.94], [9.402, 8.005, 16.553], [5.404, 0.303, 16.266]]}, "structure_after_r2SCAN": {"cell_angstrom": [10.5, 10.5, 30.0], "elements": "Si Si O O Si O Si O Si Si O O O O O O Si O O Si O O Si O O O O O Si O O O O Si O O Si Si O O Si O Si Si O O Si Si O O O O O O Si O O O O O O O Si O O Si O Si Si O O Si O O O O O O Hf O Hf O O O Hf O O O O O O O Hf O O Hf O O O Hf O Hf Hf Hf Hf O Hf O Hf Hf O Hf O O O O O Hf O O Hf Hf O O Hf Hf O O O O O O O O O Hf Hf O O O Hf O Hf Hf Pr O O O O Zr Pr O Pr O O O Pr O O O O Pr Pr Zr O", "tags": "010100001110000111011110010011111110011000011100010101100011100111101110222111122111211111221222111121221221211221212112212121111211122211211112111111111111111111111", "positions_angstrom": [[4.026, 0.804, 6.377], [7.24, 6.79, 11.576], [7.85, 9.579, 5.531], [6.766, 7.373, 10.162], [6.425, 9.243, 6.288], [7.815, 1.216, 8.745], [9.622, 6.257, 6.206], [5.628, 2.714, 9.024], [4.225, 9.374, 12.591], [2.502, 5.707, 10.645], [9.083, 7.785, 14.235], [0.784, 2.546, 5.686], [5.471, 4.987, 5.737], [0.204, 5.222, 5.506], [9.85, 6.064, 7.825], [5.516, 5.291, 9.851], [7.074, 2.267, 9.746], [4.493, 9.335, 10.994], [6.724, 6.075, 7.798], [5.841, 6.672, 9.057], [1.611, 6.168, 9.351], [2.374, 9.451, 9.408], [8.22, 8.939, 13.491], [9.876, 7.841, 5.859], [8.093, 5.905, 5.696], [3.227, 7.137, 10.876], [2.8, 4.302, 5.625], [1.184, 4.244, 7.699], [6.091, 0.123, 14.701], [7.211, 1.464, 11.202], [4.575, 7.69, 8.806], [6.419, 1.693, 14.888], [8.638, 6.025, 11.234], [4.648, 4.048, 9.323], [3.349, 4.273, 10.331], [3.598, 0.368, 7.91], [8.024, 10.09, 8.654], [3.582, 8.477, 9.921], [7.443, 9.714, 14.727], [4.524, 2.376, 6.221], [1.084, 0.961, 5.989], [5.212, 10.276, 5.904], [9.383, 9.387, 6.101], [8.603, 0.473, 11.258], [7.286, 8.118, 12.479], [1.552, 5.183, 11.817], [1.238, 4.073, 6.087], [2.177, 0.593, 8.699], [4.113, 4.438, 7.878], [9.387, 3.896, 12.33], [6.049, 7.687, 5.89], [2.496, 9.508, 15.445], [2.629, 0.649, 5.508], [8.322, 9.741, 10.199], [8.99, 4.473, 10.875], [6.734, 9.429, 7.891], [9.28, 9.691, 7.706], [1.032, 0.646, 7.577], [7.81, 3.691, 10.089], [2.175, 1.717, 9.804], [9.867, 1.368, 11.006], [10.432, 10.447, 5.408], [4.257, 4.004, 6.32], [10.277, 4.397, 9.902], [6.426, 5.731, 12.515], [2.835, 3.876, 14.804], [5.269, -0.093, 13.35], [0.467, 5.274, 8.719], [1.659, 9.496, 14.006], [8.745, 10.241, 12.7], [0.509, 0.096, 14.163], [6.55, 6.152, 6.204], [5.136, 8.862, 23.494], [7.601, 7.443, 22.152], [2.586, 8.985, 23.607], [2.056, 9.049, 19.964], [7.74, 5.563, 20.332], [10.188, -0.083, 21.504], [9.382, 4.083, 16.839], [10.109, 9.013, 23.65], [9.437, 0.439, 23.298], [9.873, 8.319, 19.134], [-0.204, 7.166, 21.533], [3.71, 3.185, 15.996], [9.204, 3.776, 23.165], [1.414, 5.988, 19.75], [-0.194, 8.821, 16.466], [-0.107, 4.006, 21.615], [4.647, 8.594, 18.517], [8.149, 1.711, 20.183], [2.697, 5.643, 23.535], [7.625, 3.591, 21.981], [1.557, 1.921, 18.462], [0.201, 2.102, 23.444], [8.07, 5.468, 23.625], [6.357, 9.047, 21.924], [7.33, 9.355, 19.974], [2.414, 7.651, 17.67], [5.148, 3.656, 21.597], [3.97, 4.081, 19.923], [5.165, 0.386, 21.689], [3.366, 7.345, 19.754], [3.84, 7.325, 23.046], [1.53, 2.098, 21.918], [0.927, 9.047, 18.1], [2.353, 7.352, 21.632], [1.242, 9.048, 22.001], [1.836, 3.05, 13.879], [3.892, 0.139, 23.298], [3.835, 8.706, 16.533], [0.369, 2.684, 17.016], [9.262, 7.118, 23.202], [0.01, 5.528, 23.506], [0.669, 1.891, 20.157], [2.431, 3.89, 21.691], [8.938, 2.851, 15.25], [5.418, 0.829, 24.306], [3.842, 0.06, 19.854], [3.924, 5.759, 18.514], [8.288, 2.048, 24.006], [6.566, 5.417, 22.108], [9.025, 0.094, 19.629], [7.676, -0.042, 22.576], [7.614, 3.356, 17.543], [3.96, 4.026, 23.2], [7.802, 3.568, 19.619], [5.38, 0.605, 18.733], [7.152, 7.983, 16.937], [4.339, 5.924, 20.997], [3.116, 2.103, 23.369], [2.648, 0.156, 18.067], [0.056, 0.352, 18.246], [1.291, 7.97, 13.705], [5.189, 5.855, 23.482], [2.37, 0.234, 21.777], [1.324, 5.552, 21.937], [5.078, 6.208, 14.033], [5.686, 3.786, 18.98], [5.648, 3.381, 23.986], [8.048, 0.223, 17.747], [6.568, 9.507, 18.119], [9.286, 5.474, 15.324], [9.69, 6.206, 19.419], [6.478, 1.896, 23.067], [9.71, 0.762, 15.869], [4.559, 8.472, 21.068], [2.744, 9.989, 12.858], [8.341, 5.985, 17.805], [6.323, 5.059, 15.224], [2.044, 5.496, 17.533], [5.519, 2.211, 17.026], [9.607, 4.158, 19.017], [1.155, 2.609, 11.633], [2.426, 3.771, 18.496], [3.816, 4.781, 13.819], [4.574, 7.028, 15.889], [6.073, 5.82, 17.38], [3.337, 1.981, 19.979], [1.909, 5.097, 15.546], [4.474, 7.956, 13.32], [0.145, 6.123, 17.471], [0.44, 5.981, 13.652], [7.485, 3.612, 13.779], [9.027, 7.31, 16.3], [5.34, -0.33, 16.132]]}, "notes_on_the_results": {"known_limit": "Where our DFT code holds a lanthanide's 4f shell in the core, it uses pslibrary's PAW files with an added f projector. That projector was set by agreement with VASP, so a repeat in VASP isn't wholly independent. "}, "run_times": ["melt and quench of 2 cells with the learned potential PET-MAD, 64 runs (165 atoms): 2,134 to 5,197 s each on 4 vCPUs (AMD EPYC, Intel Xeon).", "r²SCAN relaxation in our DFT code, 128 runs (165 atoms): 143 to 984 s each on 16 vCPUs (AMD EPYC, Intel Xeon).", "HSE06 single point in our DFT code, 4 runs (165 atoms): 661 to 1,002 s each on 16 vCPUs (AMD EPYC, Intel Xeon)."]}